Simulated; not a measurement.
{"formula": "Hf4Nb2In3C3", "space_group": "C2/c", "property": "plasma frequency and Fermi velocity", "method": {"name": "r²SCAN", "program": "The DFT code and BoltzTraP2 26.3.1", "known_error": "In our tests on 28 metals, its plasma frequencies missed the measured ones by 13% in the median and were mostly too high, most of all in the magnets Fe and FeSn, at 1.7 and 2.6 times the measured."}, "caution": "Some of these results are doubtful; see the notes after them.", "structure": {"cell": {"a": 9.796, "b": 5.661, "c": 14.994, "beta": 102.56}, "sites": [["Hf", "8f", 0.1119, 0.0804, 0.0854], ["Hf", "8f", 0.2201, 0.0847, 0.4145], ["Nb", "8f", 0.0586, 0.4157, 0.922], ["In", "4e", 0, 0.9022, 0.25], ["In", "8f", 0.1595, 0.4234, 0.2492], ["C", "4c", 0.25, 0.25, 0], ["C", "8f", 0.0829, 0.2509, 0.5]], "relaxed_in": "r²SCAN", "starting_structure": "a calculated one from the Open Quantum Materials Database"}, "values": {"plasma_frequency_eV": null, "rms_fermi_velocity_1e5_m_per_s": null, "resistivity_times_mean_free_path_1e-16_ohm_m2": null}, "ground_state": {"method": "r²SCAN", "program": "dft", "energy_above_hull_meV_per_atom": 0, "magnetic_order": "none"}, "notes_on_the_results": {"notes": ["The sums over the Fermi surface are at 300 K, without spin–orbit coupling. The plasma frequency is Drude's, unscreened. All electrons are taken to have one mean free path λ, which isn't calculated. Correlations that make electrons heavier are left out. The figures below failed a check, so they are only a guide, and aren't given as values.", "The plasma frequency is 2.63 eV along b, 2.54 at 12° from a and 1.94 at 12° from the normal to the ab plane, with a root mean square of 2.39. The root-mean-square velocity is 2.87 × 10⁵ m/s. On their own k-mesh, these sums have 0.45 states per eV and atom at the Fermi level.", "The resistivity times λ is 25.2 × 10⁻¹⁶ Ω m² along b, 27.1 at 20° from a and 35.8 at 20° from the normal to the ab plane, with a harmonic mean of 28.7.", "These figures aren't quite converged: between the two densest k-meshes that were used, the lowest, the middle and the highest plasma frequency differ by 0.11, 0.06 and 0.05 eV, and their root mean square by 3%.", "These figures fail our check of the slopes at some points, where the interpolated ones are about 6% too shallow."]}, "run_times": {"this_property": ["r²SCAN single point with band energies, 21 runs (24 atoms, 120 k-points): from 51 s (bands at 57 k-points) to 7.4 min (bands at 1,022 k-points) on 16 vCPUs (Intel Xeon), summing to 87 min.", "BoltzTraP2, band interpolation and Boltzmann transport, 5 runs (24 atoms, 8 bands): from 3 s (57 irreducible k-points) to 41 s (2,913 irreducible k-points) on 4 vCPUs (Intel Xeon), summing to 56 s.", "BoltzTraP2, band interpolation and Boltzmann transport (24 atoms, 8 bands, 8,174 irreducible k-points): 2.7 min on 32 vCPUs (Intel Xeon).", "Together these used 25 vCPU-hours."]}}